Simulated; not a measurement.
{"fragment": "cyclo[CCHCHCHCH]", "formula": "C5H4", "face": "RuAl(110)", "about": "Part of a network of reactions for the thermal atomic layer deposition of RuAl on itself. The slab was cut from the crystal at rev-vdW-DF2's lattice (a = 2.993 Å), and is 6.3 Å thick, with its lowest 50% of atoms held and Al and Ru outermost. In rev-vdW-DF2 its surface energy is 42% above that of the lowest face that was tried, (100), at chemical potentials midway between those of the film's equilibria with its two neighbouring solids. In rev-vdW-DF2's tests of this slab with Cl, CO and an adatom, a finer k-mesh than the energies' moved an energy of adsorption by up to 0.007 eV (0.4%), a wider cell (where the site was the same) by 0.01 eV (0.6%), and more held layers by 0.05 eV (2.7%), where the percentages are of those energies' mean size. The clean slab has no moment in rev-vdW-DF2, but r²SCAN+rVV10 has a magnetic state that is 1 meV an atom lower, which isn't used.", "method": "Plane-wave PAW DFT. rev-vdW-DF2 made the structures and vibrations, from starts that learned potentials proposed, and r²SCAN+rVV10, optB88-vdW and RPBE are single points on those structures. optB88-vdW is close kin to rev-vdW-DF2, so their agreement shows little, and RPBE has no dispersion, so it binds large fragments too weakly. A star marks what is adsorbed. Each fragment is alone in its cell on a clean face, where a film that grows is crowded and rough. Energies are electronic, with no zero-point energy unless they say so. The slab is Al32Ru32, with its lowest 32 atoms held, in a cell of 1.01 nm² by 22.5 Å, with a dipole correction. Its k-mesh is 2×2 shifted for structures and 3×3 for energies, which are extrapolated from a Gaussian smearing of 0.2 eV. Each energy had a search for lower electronic states. rev-vdW-DF2's also tested for a magnet, and the other methods have spin only where it found one. Free molecules and solids were relaxed in rev-vdW-DF2 too, in cells and meshes of their own, and each method has one cutoff for them and the slab. Atoms count as bonded within 1.22 times the sum of their covalent radii plus 0.1 Å, and hollows of different stacking aren't told apart. Wavenumbers are with the slab held still, so by the reduced mass the stretch of a bond to one of its atoms is too low, by up to about half where that atom is much the lighter.", "search": "The learned potential PET-MAD relaxed 112 starts, which were made by docking it at random sites. It then tried 96 changes to the lowest. Another learned potential relaxed 144 more starts. DFT relaxed 5 of the proposed structures.", "known_errors": ["Against 9 binding energies of H, O and small molecules on Ru, Rh and Ir, derived from measurements, the mean absolute error was 0.33 eV (29% of the mean size) in rev-vdW-DF2, 0.49 (43%) in r²SCAN+rVV10, 0.33 (29%) in optB88-vdW and 0.29 (25%) in RPBE. In rev-vdW-DF2, all of them were too strong. RPBE's error is mostly that of NH₃ and two alkanes, which it binds too weakly or not at all. In rev-vdW-DF2, 7 differences between them of over 0.2 eV (0.61 on average) were 25% off, and 100% had the right sign. So rev-vdW-DF2 missed our pass mark (0.2 eV and 25%, with differences under 50% off and 85% right in sign). Trends between faces are barely tested. No measured case had a halogen, a precursor or a large ligand, or was on Mo or a compound.", "A random 75 early fragments were searched again, about three times as hard and from another seed. In rev-vdW-DF2 that found a state over 0.1 eV lower (3% of a mean formation energy) in 6 of them, by at most 0.8 eV. The larger ones among them had had about 50 to 65 starts on PET-MAD, where later ones have 112."], "first_starts_that_became_something_else_on_PET-MAD": {"cyclo[CCHCCHCH]* + H*": 3, "cyclo[C(CH)CHCCH]* + H*": 1}, "formation_energy_eV": {"reaction": "5 CH4(g) → cyclo[CCHCHCHCH]* + 8 H2(g)", "rev-vdW-DF2": 4.89, "r²SCAN+rVV10": 5.41, "optB88-vdW": 5.03, "RPBE": 6.48, "range": "1.59 eV, 29% of their mean size (0.52 eV without RPBE)", "signs": "agree"}, "in_rev-vdW-DF2": {"bonded": "C to 2 Ru; C to 1 Ru (×4)", "bonds_to_the_slab_Å": {"C1–Ru(s)": [2.06, 2.21], "C2–Ru(s)": [2.24], "C4–Ru(s)": [2.25], "C6–Ru(s)": [2.25], "C8–Ru(s)": [2.24]}, "own_bonds_Å": {"C1–C2": 1.46, "C2–H3": 1.1, "C2–C4": 1.43, "C4–H5": 1.09, "C4–C6": 1.43, "C6–H7": 1.09, "C1–C8": 1.46, "C6–C8": 1.43, "C8–H9": 1.1}, "bader_charge_e": -0.6, "bader_charges_e": {"C1": -0.26, "C2": -0.2, "H3": 0.05, "C4": -0.1, "H5": 0.08, "C6": -0.1, "H7": 0.08, "C8": -0.2, "H9": 0.05}, "work_function_eV": {"clean": 4.91, "with_it": 4.25}, "d_band_centre_of_the_bonded_atoms_when_clean_eV": -0.83, "largest_move_of_a_slab_atom_Å": 0.47, "wavenumbers_cm-1": "122 140 192 303 312 389 556 585 790 792 822 838 869 889 978 1001 1037 1068 1114 1243 1285 1350 1369 3010 3011 3120 3132", "poses_and_their_eV_above_it_on_the_structures_mesh": [["C to 2 Ru; C to 1 Ru (×4)", 0.0], ["C to 1 Al and 1 Ru; C to 1 Ru (×3); C to 2 Ru; H to 1 Ru", 0.29], ["C to 1 Al and 2 Ru; C to 1 Ru; C to 1 Al and 1 Ru (×3)", 0.38], ["C to 1 Al and 1 Ru (×2); C to 1 Ru (×2)", 0.42], ["C to 1 Al and 2 Ru; C to 1 Ru (×4)", 0.5]], "structure_Å": "C1 0.00 0.00 1.79; C2 -1.42 -0.03 2.14; H3 -2.08 0.84 2.20; C4 -1.82 -1.35 2.54; H5 -2.81 -1.65 2.88; C6 -0.64 -2.17 2.54; H7 -0.59 -3.21 2.88; C8 0.46 -1.35 2.14; H9 1.51 -1.66 2.20; Ru(s) 0.70 0.99 0.12; Ru(s) -1.00 -1.43 0.44"}, "run_times": ["a search for a fragment's poses with the learned potential PET-MAD (73 atoms): 435 s on 16 vCPUs (AMD EPYC).", "relaxations with a learned potential, and not DFT (73 atoms): 18 s on one shared H100.", "rev-vdW-DF2 relaxation of a slab, 6 runs (64 to 73 atoms): 22 to 152 s each on 16 vCPUs (AMD EPYC, Intel Xeon).", "rev-vdW-DF2 single point on a slab, with a search for lower electronic states, 3 runs (64 to 73 atoms): 40 to 566 s each on 16 vCPUs (Intel Xeon).", "r²SCAN+rVV10 single point on a slab, with a search for lower electronic states, 2 runs (64 to 73 atoms): 60 to 84 s each on 16 vCPUs (AMD EPYC).", "optB88-vdW single point on a slab, with a search for lower electronic states, 2 runs (64 to 73 atoms): 36 to 61 s each on 16 vCPUs (AMD EPYC, Intel Xeon).", "RPBE single point on a slab, with a search for lower electronic states, 2 runs (64 to 73 atoms): 22 to 26 s each on 16 vCPUs (AMD EPYC, Intel Xeon).", "rev-vdW-DF2 force constants of an adsorbate by finite differences in the DFT code, 2 runs (73 atoms): 593 to 906 s each on 16 vCPUs (Intel Xeon)."]}